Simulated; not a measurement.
{"formula": "Mg(OH)2", "space_group": "P-3m1", "property": "a first look at the phonon spectrum and its stability", "method": {"name": "harmonic phonons in a learned potential, starting from the crystal as relaxed in r²SCAN+rVV10", "program": "the learned potential PET-MAD", "settings": {"potential": "PET-MAD"}, "run_in": "PET-MAD", "by_quantity": ["highest phonon at Γ without LO–TO splitting: PET-MAD, harmonic, on a structure that the potential relaxed and DFT didn't"], "in_general": "The potential, and not DFT, relaxes the crystal. Force constants come from moving each atom in a supercell. A potential has no electric fields or spins, so the LO–TO splitting is missing. In PET-MAD, 14 of 217 non-magnetic crystals known at room temperature have imaginary modes, and nine in ten of the stable ones' entropies lie within 8% of measured ones (CRC Handbook; Robie and Hemingway, 1995). The potential gives the forces, and no DFT is run. Our own scripts relax the crystal, and find the force constants and frequencies at the calculated wavevectors. phonopy interpolates, and the scripts sum over its modes.", "caveats": ["The potential has no electric fields, so a polar insulator's LO–TO splitting is missing, and the top of its spectrum may be too low. PET-MAD learned no dispersion forces, so the low modes that move whole layers, chains or molecules are unsure."]}, "notes": ["Harmonic phonons in the learned potential PET-MAD, which learned r²SCAN, from moving each atom in a supercell at least 9 Å across. The potential itself relaxed the crystal, to 8.00 Å³ per atom, and every value here is for that structure, which DFT didn't relax. The potential has no electric fields, so a polar insulator's LO–TO splitting is missing, and the top of its spectrum may be too low. PET-MAD learned no dispersion forces, so the low modes that move whole layers, chains or molecules are unsure.", "Dispersion: every mode's frequency in cm⁻¹ along three lines from Γ, in the reciprocal axes of the conventional cell, up to the wave that doubles the primitive cell. A point with * is interpolated. On a superlattice under 10 Å across, a low mode with * can be off by half or more, as one was in HfVGe."], "caution": "Some of these results are doubtful; see the notes after them.", "values": {"has_no_imaginary_phonon_by_a_learned_potential": false, "lowest_optical_phonon_at_Γ_(negative_if_imaginary)_by_a_learned_potential_in_cm⁻¹": 281, "highest_phonon_at_Γ_without_the_LO_shift_by_a_learned_potential_in_cm⁻¹": 3851, "lowest_phonon_among_the_waves_that_double_the_cell_(negative_if_imaginary)_by_a_learned_potential_in_cm⁻¹": 75, "most_imaginary_phonon_(negative_or_0_if_there_is_none)_by_a_learned_potential_in_cm⁻¹": -60, "top_of_the_phonon_spectrum_by_a_learned_potential_in_cm⁻¹": 3863, "mean_phonon_frequency_by_a_learned_potential_in_cm⁻¹": null, "ratio_of_the_lowest_phonon_gap's_upper_edge_to_its_lower_(1_if_there_is_no_gap)_by_a_learned_potential": null, "zero-point_energy_by_a_learned_potential_in_meV_per_atom": null, "vibrational_entropy_at_298_K_by_a_learned_potential_in_J/(K·mol_of_atoms)": null, "harmonic_heat_capacity_at_298_K_by_a_learned_potential_in_J/(K·mol_of_atoms)": null}, "structure": {"cell": {"a": 3.134, "c": 4.612}, "sites": [["Mg", "1a", 0, 0, 0], ["O", "2d", "1/3", "2/3", 0.2249], ["H", "2d", "1/3", "2/3", 0.4333]], "relaxed_in": "r²SCAN+rVV10", "starting_structure": "a measured one from the Crystallography Open Database"}, "notes_on_the_results": {"notes": ["Stability: there are imaginary modes at 1 of the 8 wavevectors that were calculated. The lowest mode is 60i cm⁻¹ at K. It has 52% of its kinetic energy on H and 38% on Mg. H moves furthest. So in this potential the crystal would distort at 0 K. A potential can invent such a mode, and only DFT can settle it.", "At Γ the optical modes are at 281 (×2), 371 (×2), 425 (×2), 451, 494, 818 (×2), 3808 and 3851 cm⁻¹. The whole spectrum's top is 3863 cm⁻¹.", "On the zone's boundary, where a wave doubles the cell, the lowest mode at each point is 75 cm⁻¹ at A, 204 cm⁻¹ at L and 209 cm⁻¹ at M.", "The following don't count as values, since they need every mode to be real. With every imaginary mode taken as a real one of the same size, the sums over the zone give a mean frequency of 891 cm⁻¹, a zero-point energy of 165.7 meV per atom, and at 298 K an entropy of 12.4 and a heat capacity of 15.0 J/(K·mol of atoms). The lowest gap in the spectrum runs from 993 to 3808 cm⁻¹.", "Along (ζ, 0, 0), ζ = 0: 0 (×3), 281 (×2), 371 (×2), 425 (×2), 451, 494, 818 (×2), 3808, 3851; ζ = 1/8*: 55, 88, 130, 287, 305, 372, 388, 411, 440, 476, 536, 830, 838, 3808, 3846; ζ = 1/4*: 116, 153, 237, 288, 346, 355, 383, 400, 433, 465, 663, 864, 877, 3808, 3833; ζ = 3/8*: 176, 190, 257, 306, 337, 354, 384, 401, 425, 478, 678, 900, 905, 3810, 3821; ζ = 1/2: 209, 213, 222, 299, 331, 358, 402, 422, 440, 459, 662, 906, 914, 3814, 3815.", "Along (ζ, ζ, 0), ζ = 0: as above; ζ = 1/6: 115, 180, 259, 306, 308, 355, 392, 405, 446, 450, 699, 834, 920, 3809, 3829; ζ = 1/4*: 75, 258, 297, 309, 337, 363, 381, 415, 444, 455, 724, 804, 976, 3812, 3819; ζ = 1/3: 60i, 300 (×2), 355, 363 (×2), 405, 409, 429 (×2), 753 (×2), 993, 3815 (×2); ζ = 1/2: 209, 213, 222, 299, 331, 358, 402, 422, 440, 459, 662, 906, 914, 3814, 3815.", "Along (0, 0, ζ), ζ = 0: as above; ζ = 1/8*: 29 (×2), 49, 280 (×2), 371 (×2), 430 (×2), 447, 510, 816 (×2), 3808, 3853; ζ = 1/4*: 54 (×2), 91, 277 (×2), 372 (×2), 441 (×2), 446, 540, 812 (×2), 3808, 3857; ζ = 3/8*: 70 (×2), 119, 273 (×2), 373 (×2), 449, 453 (×2), 566, 807 (×2), 3808, 3861; ζ = 1/2: 75 (×2), 128, 272 (×2), 373 (×2), 450, 458 (×2), 576, 805 (×2), 3808, 3863."], "on_the_method": {"caveats": ["Stability: there are imaginary modes at 1 of the 8 wavevectors that were calculated.", "The following don't count as values, since they need every mode to be real. With every imaginary mode taken as a real one of the same size, the sums over the zone give a mean frequency of 891 cm⁻¹, a zero-point energy of 165.7 meV per atom, and at 298 K an entropy of 12.4 and a heat capacity of 15.0 J/(K·mol of atoms)."]}}, "run_times": {"this_calculation": ["The learned potential PET-MAD, relaxation, and finite-displacement phonons in a supercell (120 atoms, 30 displacements): 26 s on 4 vCPUs (AMD EPYC).", "phonopy, phonon spectrum and thermal properties from given force constants (5 atoms): 2 s on 4 vCPUs (Intel Xeon).", "phonopy, phonon dispersion from given force constants (5 atoms): 1 s on 4 vCPUs (Intel Xeon).", "Together these used 1.9 vCPU-minutes."]}}